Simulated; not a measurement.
{"formula": "Bi2Pd3O8", "space_group": "C2/m", "property": "Bader charges", "method": {"name": "r²SCAN, with Bader's analysis of the density", "program": "our DFT code", "known_error": "In our tests on over 100 crystals, our DFT code's and VASP's mean charges of an element differed by 0.01 e in the median, and by about 0.3 e at most, in perchlorates, where our DFT code's match a calculation with all the electrons."}, "notes": ["Sites are numbered by element in the order of the structure's list, and are given only where an element's atoms differ by 0.05 e or more.", "A Bader charge is not an oxidation state: in a salt it's usually smaller, and in an alloy it also counts how the atoms share the space.", "Our own script averages the atoms' charges, and gives any maximum of the density on a bond between two like atoms of a non-metal or metalloid to those atoms.", "The values leave out spin–orbit coupling.", "The remaining notes are on the crystal's structure and ground state.", "r²SCAN can choose the wrong magnetic order, or give one to a crystal that really has none."], "caution": "The crystal's structure or ground state is in some doubt; see the notes after the results.", "structure": {"cell": {"a": 11.359, "b": 6.097, "c": 5.574, "beta": 111.67}, "sites": [["Bi", "4i", 0.2842, 0, 0.843], ["Pd", "2a", 0, 0, 0], ["Pd", "4h", 0, 0.2518, 0.5], ["O", "4i", 0.0965, 0, 0.4199], ["O", "4i", 0.4051, 0, 0.5766], ["O", "8j", 0.1201, 0.2318, 0.8714]], "relaxed_in": "r²SCAN", "starting_structure": "a calculated one from the Alexandria database"}, "values": {"mean_charges_e": {"Bi": 2.0, "Pd": 1.34, "O": -1.0}, "charges_of_unlike_sites_e": {"Pd1": 1.07, "Pd2": 1.47, "O1": -0.94, "O2": -0.95, "O3": -1.06}, "mean_basin_volumes_Å3": {"Bi": 19.6, "Pd": 12.5, "O": 12.8}}, "ground_state": {"method": "r²SCAN", "program": "our DFT code", "energy_above_hull_meV_per_atom": 110, "magnetic_order": "antiferromagnetic"}, "notes_on_the_results": {"notes": ["The remaining notes are on the crystal's structure and ground state.", "The ground state's band edges weren't searched for again with spin–orbit coupling, so its gap with that may be too wide.", "Without a U, the gap in r²SCAN of a compound with moments on an open d shell can be several times too narrow."]}, "run_times": {"this_property": ["Our DFT code, r²SCAN single point with Bader charges (26 atoms, 108 k-points, spin-polarised): 57 s on 16 vCPUs (AMD EPYC)."]}}